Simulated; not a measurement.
{"formula": "NaBC6H3F5", "space_group": "P2_1", "property": "relaxed structure and formation energy", "method": {"name": "r²SCAN+rVV10", "program": "dft", "known_error": "On molecular and organic crystals with hydrogen in our tests, none with a Hubbard U, it put 14 formation energies 0.1 eV per atom below their measured enthalpies, and made volumes 5% too small, on average. Its competing phases and elements may have used any of our builds. Put on one zero, their energies agreed within 0.13 meV per atom in nine of ten, but about one magnetic run in fifty ended in another state."}, "notes": ["The hull is built from a list of measured and predicted phases of these elements, in the same method. Most of those were relaxed by a learned potential and then loosely by DFT, which in a few left the potential's cell as it was.", "A label such as C1 counts that element's sites, in the structure's order.", "Our list of phases has no other structure of this formula, so none was compared.", "The gap in r²SCAN+rVV10 is typically 20 to 30% too narrow, by our tests."], "values": {"formation_energy_eV_per_atom": -0.724, "energy_above_hull_meV_per_atom": 727, "cohesive_energy_eV_per_atom": 4.8, "band_gap_eV": 4.0, "gap_is_direct": false, "least_direct_gap_eV": 4.06, "density_g_per_cm3": 1.96, "volume_Å3_per_atom": 10.82, "magnetic_order": "none", "dimensions_of_bonding": 2, "is_polar": true, "nearest_neighbours_Å": {"B–H": 1.22, "C–F": 1.33, "C–C": 1.38, "Na–H": 2.28}, "neighbours": {"Na": "6 H at 2.28 to 2.40 Å and 2 F at 2.31 and 2.34 Å (F–Na–F 92°)", "B": "3 H (2 at 1.22 and 1 at 1.23 Å) and 1 C at 1.61 Å", "C1, C2, C3, C5 and C6": "1 F at 1.33 to 1.37 Å and 2 C at 1.38 to 1.39 Å", "C4": "2 C at 1.39 Å (114° apart) and 1 B at 1.61 Å", "H1, H2 and H3": "1 B at 1.22 to 1.23 Å and 2 Na at 2.28 to 2.40 Å", "F1 and F4": "1 C at 1.36 to 1.37 Å and 1 Na at 2.31 to 2.34 Å", "F2, F3 and F5": "1 C at 1.33 Å"}, "lowest_mixture_of_other_formulas": [{"formula": "NaBF4", "space_group": "Cmcm", "share_of_atoms": 0.375, "formation_energy_eV_per_atom": -3.205, "structure_is_from": "the Materials Project"}, {"formula": "C", "share_of_atoms": 0.344}, {"formula": "CH4", "space_group": "I-43m", "share_of_atoms": 0.156, "formation_energy_eV_per_atom": -0.258, "structure_is_from": "the Materials Project"}, {"formula": "HF", "space_group": "Cmc2_1", "share_of_atoms": 0.125, "formation_energy_eV_per_atom": -1.678, "structure_is_from": "our own calculations"}], "energy_above_that_mixture_meV_per_atom": 727}, "measured": ["Measured at 173 K: a = 4.681 Å, b = 6.199 Å, c = 12.993 Å and β = 92.99° (Vitze et al., Acta Crystallographica E, 2012; COD 2236519). The relaxed volume is 8.1% smaller. In the measured cell, the relaxed fractional coordinates put every atom but H within 0.10 Å of its measured place, and every H within 0.35 Å. A measured place of H is often rough, above all where it was found with X-rays, which hardly see H and put it too near the atom that it is bonded to.", "Measured: volume 11.77 Å³/atom (173 K, diffraction)."], "structure": {"cell": {"a": 4.5, "b": 6.14, "c": 12.531, "beta": 89.49}, "sites": [["Na", "2a", 0.2062, 0, 0.4115], ["B", "2a", 0.2924, 0.2337, 0.5954], ["C", "2a", 0.2518, 0.8872, 0.7214], ["C", "2a", 0.3204, 0.5354, 0.1425], ["C", "2a", 0.3299, 0.7601, 0.8084], ["C", "2a", 0.3765, 0.088, 0.6976], ["C", "2a", 0.4109, 0.6548, 0.23], ["C", "2a", 0.451, 0.3344, 0.1234], ["H", "2a", 0.0505, 0.1804, 0.5605], ["H", "2a", 0.2872, 0.4265, 0.6193], ["H", "2a", 0.4818, 0.212, 0.5246], ["F", "2a", 0.0331, 0.8066, 0.6577], ["F", "2a", 0.1119, 0.6101, 0.0774], ["F", "2a", 0.1947, 0.5712, 0.8284], ["F", "2a", 0.2746, 0.8501, 0.2444], ["F", "2a", 0.3685, 0.2152, 0.0404]], "relaxed_in": "r²SCAN+rVV10", "before_relaxation": {"source": "a measured one from the Crystallography Open Database", "space_group": "P2_1", "cell": {"a": 4.681, "b": 6.199, "c": 12.993, "beta": 92.99}, "sites": [["Na", "2a", 0.1985, 0, 0.4089], ["B", "2a", 0.2987, 0.2364, 0.5952], ["C", "2a", 0.2513, 0.9005, 0.7222], ["C", "2a", 0.3237, 0.5454, 0.1438], ["C", "2a", 0.3261, 0.7785, 0.8092], ["C", "2a", 0.3782, 0.0943, 0.6975], ["C", "2a", 0.4083, 0.6573, 0.231], ["C", "2a", 0.4582, 0.3502, 0.1233], ["H", "2a", 0.1052, 0.1997, 0.5684], ["H", "2a", 0.3072, 0.3901, 0.6127], ["H", "2a", 0.4357, 0.2052, 0.5427], ["F", "2a", 0.0332, 0.8188, 0.6571], ["F", "2a", 0.1147, 0.6167, 0.0784], ["F", "2a", 0.1901, 0.5906, 0.827], ["F", "2a", 0.2667, 0.8467, 0.2468], ["F", "2a", 0.3794, 0.2341, 0.0395]]}}, "notes_on_the_results": {"notes": ["DFT reaches this structure both by itself and after a learned potential has taken the relaxation's first steps. No distortion of lower symmetry was looked for, except any that an order of spins or orbitals brings, so the crystal may be unstable against one.", "Its volume ends 8% smaller than in the measured structure from which it began. The calculation leaves out thermal and zero-point expansion.", "Through its 6 H and 2 F, Na shares edges with 3 B, and corners with 6 Na. Through its 3 H, B shares edges with 3 Na. That count leaves out C.", "The strongest bonds, judged by their lengths, form layers, and the shortest contact between those is F–F at 2.71 Å.", "The formation energy is relative to bcc Na, α-rhombohedral B, graphite, H₂ molecules and F₂ molecules.", "The relaxed crystal is itself among the listed phases, and the Materials Project or the COD lists a sample in its space group.", "No moments survive from a start with parallel spins.", "The band gap is indirect, from the zone-boundary point k = (0.5, 0, 0) to Γ. The least direct gap lies at Γ. Here k is in the reciprocal axes of the conventional cell."]}, "run_times": {"relaxation_and_ground_state": ["The learned potential PET-MAD, first guess at the structure, which DFT may not use (32 atoms): 21 s on 4 vCPUs (AMD EPYC).", "r²SCAN+rVV10 single point, 2 runs (32 atoms, 24 k-points, spin-polarised): 11 s each on 16 vCPUs (AMD EPYC).", "r²SCAN+rVV10 relaxation, 5 runs (32 atoms): from 10 s (30 k-points, 2 steps) to 21 s (24 k-points, 12 steps) on 16 vCPUs (AMD EPYC), summing to 77 s.", "r²SCAN+rVV10 single point with band energies, 2 runs (32 atoms, 30 k-points): 12 s (bands at 25 k-points) and 18 s (bands at 69 k-points) on 16 vCPUs (AMD EPYC).", "Together these used 36 vCPU-minutes."]}}